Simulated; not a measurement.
{"material": "amorphous SiO₂/largely crystalline HfO₂ with an oxide layer of Dy, at 3.6×10¹⁴ cations/cm²", "family": "thinner and thicker dipole layers between amorphous silica and largely crystalline hafnia", "design": {"dopant": "Dy", "codopant": null, "share": 50, "cations": 4}, "added_cations_1e14_per_cm2": {"Dy": 3.63}, "method": "Learned potentials made this structure. NEP89 quenched the two films, and PET-MAD relaxed them, and then, with every mass set to 25 u, melted the middle of the stack at 5000 K, held it at 3200 K for 4.5 ps, cooled it to 1400 K in 9 ps and then to 100 K, and relaxed it. r²SCAN in our DFT code at 500 eV (PAW, Γ point, dipole correction) then relaxed it for up to 12 steps, towards 0.12 eV/Å. Atoms tagged 0 stayed where the potentials put them, and those tagged 2 moved as one body. The undoped stacks' and crystalline oxides' values were calculated beforehand in our DFT code, with the same PAW files. A threshold shift is the vacuum step of a blank, which is the same stack with a layer of HfO₂, less this stack's. The learned potential is poor for open 4f shells, so it melted Y in place of Dy, and only the DFT relaxation tells the two apart. There Dy is trivalent, with its 4f electrons held in the core, so their levels are left out of the gap. The blank's layer has as many cations as this one. What HSE06 adds to the blank is taken from a blank with eight. No cell was tested for whether bonds still join the silica to the hafnia.", "check_against_measurements": "At this dose the method failed its check. With La, Al and Y, mean shifts from the blank were 0.165 V off, where predicting no shift gives 0.166, though the three came out in the measured order. From the stack with no layer, which wasn't the check's zero, they were 0.05 V off. The measured values were interpolated or scaled from other doses, and the other elements and quantities are unchecked at this one. Measured with Dy alone, in other stacks: about −0.25 V from a 1 nm cap, of which an unknown share reached the interface (Van Elshocht et al., Journal of Vacuum Science and Technology B 27, 209, 2009).", "limits": "There is no silicon channel, gate metal or fixed charge, and the layer was put at the interface by hand. The potentials have no explicit long-range electrostatics. PET-MAD's energies favour large dipoles more than r²SCAN's do, so it probably exaggerates differences between layers. The slab's free faces can set its gap. The melt's height is fixed by an assumed volume for each oxide, which the added thickness mostly repeats.", "note": "This is one small glass. Its step scatters from glass to glass by 0.6 to 1.2 V, depending on the layer, so only the mean of many is a prediction. A state's shares are as our DFT code divides it among the atoms, and another division would give other shares.", "caution": "Some of these results are doubtful; see the notes after them.", "zero_of_the_shifts": "The blank only adds HfO₂ to HfO₂, which should shift nothing, yet its vacuum step lies 0.21 ± 0.05 V from that of the stack with no layer, for an unknown cause. So the zero of these shifts is unsure by about that much, and those from the blank were mostly more negative than the measured ones. This layer's mean shift is negative from the blank and positive from the stack with no layer, so the calculation doesn't show which way it moves a threshold.", "threshold_shift_of_all_cells_V": {"mean": -0.096, "standard_error": 0.072, "cells": 127, "mean_from_the_stack_with_no_layer": 0.116}, "r2SCAN": {"vacuum_step_hafnia_less_silica_eV": -1.673, "slab_gap_eV": 3.918, "highest_filled_state_shares": {"O": 0.94, "Si": 0.01, "Hf": 0.03, "Dy": 0.02}, "lowest_empty_state_shares": {"O": 0.39, "Si": 0.0, "Hf": 0.61, "Dy": 0.0}, "threshold_shift_V": 0.344, "largest_force_left_eV_per_angstrom": 0.056, "dopants": {"Dy": {"effective_coordination_number": 5.09, "oxygen_bond_angstrom": 2.256, "share_of_its_oxygens_on_Si": 0.37, "share_of_its_oxygens_on_Hf": 0.68}}, "Si_O_Si_bridges": 43, "oxygens_on_one_Si": 10, "O_O_bonds": 0}, "structure_from_the_learned_potentials": {"cell_angstrom": [10.5, 10.5, 28.0], "elements": "O Si O O Si O O O Si O O O Si Si O O Si O O Si Si Si O O O O O O O Si Si O O Si O Si Si O Si O O O O O O O Si O O Si O Si O Si O Si O O O Si O O O Si O O Si Si O O O O O O Hf O O Hf O Hf O Hf O O Hf O O O O O O Hf O O Hf Hf O O Hf O Hf O O O O O O Hf Hf Hf O Hf O Hf Hf O Hf O O O O Hf O O O Hf Hf O O Hf O O O Hf O O Hf O O O Hf O O O O O Dy Dy Dy O O O Dy O", "tags": "1110100111100111100000000110110111001101000010001111101001101001000010112221222212112121221121211111221121111122211211221122122112221211122212211111111111", "positions_angstrom": [[0.674, 6.357, 10.497], [0.656, 9.721, 10.439], [5.904, 6.075, 9.281], [5.727, 4.44, 7.423], [4.591, 6.34, 13.378], [9.86, 3.636, 6.023], [4.069, 10.345, 7.762], [7.323, 8.038, 10.551], [1.97, 2.364, 14.503], [6.928, 3.839, 9.768], [5.365, 7.631, 12.553], [3.89, 1.062, 5.419], [5.192, 7.603, 6.207], [4.988, 0.871, 10.969], [9.453, 6.634, 12.369], [3.039, 6.196, 9.439], [1.581, 6.935, 9.342], [2.062, 2.992, 5.772], [9.553, 6.292, 6.181], [6.739, 4.906, 8.58], [4.602, 10.347, 6.216], [10.162, 10.208, 6.649], [0.714, 2.523, 7.959], [4.682, 3.587, 5.335], [3.867, 2.398, 7.678], [5.647, 9.909, 11.49], [1.121, 9.455, 12.0], [0.279, 1.008, 5.852], [9.027, 2.262, 9.56], [8.452, 8.627, 9.51], [3.622, 2.554, 6.058], [1.486, 8.589, 9.518], [5.033, 1.583, 12.402], [5.823, 8.307, 11.118], [6.201, 0.14, 6.384], [4.479, 6.776, 9.051], [1.783, 5.29, 13.505], [0.747, 0.843, 10.159], [4.22, 1.172, 8.703], [1.797, 1.345, 13.24], [7.399, 4.626, 5.447], [4.439, 8.884, 5.509], [8.222, 4.952, 7.894], [5.248, 6.187, 5.412], [5.677, 1.324, 9.518], [1.017, 6.368, 7.888], [5.783, 4.693, 5.83], [9.318, 7.638, 8.516], [5.555, 5.079, 13.339], [10.217, 5.538, 11.494], [3.211, 9.673, 13.665], [1.74, 10.216, 13.375], [3.083, 6.011, 12.801], [8.778, 4.847, 6.347], [0.674, 9.634, 14.443], [7.301, 9.563, 6.886], [8.658, 9.953, 6.108], [0.735, 4.693, 12.422], [4.287, 6.927, 14.88], [10.303, 7.266, 7.272], [7.827, 2.777, 11.995], [10.142, 0.188, 8.203], [4.367, 7.405, 7.577], [8.25, 3.313, 10.567], [7.586, 9.566, 8.489], [0.325, 8.695, 6.618], [10.347, 1.604, 8.97], [0.586, 2.57, 6.344], [9.263, 4.578, 10.657], [6.732, 8.081, 6.484], [9.57, 9.322, 10.429], [4.667, 8.047, 10.049], [8.777, 9.53, 20.651], [5.277, 6.808, 20.85], [1.778, 8.282, 22.236], [5.296, 0.673, 17.126], [3.519, 1.886, 22.66], [0.024, 0.445, 21.13], [5.27, 4.278, 20.653], [0.024, 5.694, 21.137], [6.533, 8.633, 15.099], [5.279, 8.281, 22.24], [1.713, 0.084, 16.996], [1.458, 2.446, 17.971], [7.025, 0.444, 21.137], [6.768, 3.258, 15.601], [7.023, 1.883, 22.665], [3.814, 3.051, 18.318], [0.027, 9.577, 22.603], [1.775, 6.807, 20.848], [9.237, 7.88, 15.39], [7.13, 1.826, 16.743], [1.774, 1.558, 20.844], [8.664, 5.629, 16.936], [8.771, 3.03, 22.241], [1.952, 4.28, 18.52], [3.496, 10.417, 18.932], [0.056, 5.135, 18.869], [3.327, 1.381, 17.329], [9.056, 2.672, 17.408], [1.772, 3.029, 22.237], [7.03, 9.577, 22.613], [5.252, 5.43, 16.887], [8.808, 0.152, 16.752], [3.527, 7.138, 22.66], [6.8, 3.064, 18.361], [4.754, 8.059, 17.501], [5.326, 4.386, 18.555], [8.159, 9.688, 14.969], [3.59, 6.623, 16.713], [0.024, 1.883, 22.661], [3.525, 5.694, 21.135], [8.776, 6.808, 20.849], [1.555, 9.295, 18.493], [0.063, 1.402, 16.996], [8.774, 1.56, 20.848], [8.597, 4.367, 18.443], [3.534, 5.573, 19.008], [3.529, 9.58, 22.611], [0.028, 7.135, 22.664], [0.568, 2.224, 15.316], [8.758, 9.525, 18.566], [5.282, 9.528, 20.655], [5.275, 1.556, 20.851], [7.008, 5.552, 19.059], [8.778, 8.281, 22.238], [7.024, 5.693, 21.138], [6.912, 0.79, 14.756], [7.113, 0.262, 19.047], [3.524, 0.444, 21.134], [7.015, 4.326, 22.614], [1.781, 9.529, 20.65], [10.487, 0.25, 18.97], [5.271, 3.032, 22.239], [7.23, 8.422, 17.988], [10.267, 8.224, 18.317], [5.461, 9.609, 18.467], [8.766, 4.28, 20.656], [7.029, 7.134, 22.665], [1.772, 4.278, 20.654], [10.176, 8.032, 13.577], [0.017, 4.326, 22.61], [3.52, 4.329, 22.611], [2.005, 5.248, 16.809], [2.313, 3.921, 14.208], [2.058, 7.825, 17.292], [0.153, 6.623, 16.69], [6.866, 6.901, 16.468], [6.33, 3.062, 13.483], [3.509, 0.849, 10.177], [0.987, 6.413, 14.426], [8.715, 9.314, 13.182], [5.226, 9.953, 13.809], [3.237, 1.86, 15.416]]}, "structure_after_r2SCAN": {"cell_angstrom": [10.5, 10.5, 28.0], "elements": "O Si O O Si O O O Si O O O Si Si O O Si O O Si Si Si O O O O O O O Si Si O O Si O Si Si O Si O O O O O O O Si O O Si O Si O Si O Si O O O Si O O O Si O O Si Si O O O O O O Hf O O Hf O Hf O Hf O O Hf O O O O O O Hf O O Hf Hf O O Hf O Hf O O O O O O Hf Hf Hf O Hf O Hf Hf O Hf O O O O Hf O O O Hf Hf O O Hf O O O Hf O O Hf O O O Hf O O O O O Dy Dy Dy O O O Dy O", "tags": "1110100111100111100000000110110111001101000010001111101001101001000010112221222212112121221121211111221121111122211211221122122112221211122212211111111111", "positions_angstrom": [[0.659, 6.498, 10.49], [0.724, 9.747, 10.397], [5.899, 6.071, 9.279], [5.727, 4.44, 7.423], [4.715, 6.462, 13.31], [9.86, 3.636, 6.023], [4.069, 10.345, 7.762], [7.39, 8.028, 10.521], [2.238, 2.51, 14.35], [6.972, 3.872, 9.794], [5.515, 7.723, 12.507], [3.89, 1.062, 5.419], [5.192, 7.603, 6.207], [5.077, 0.918, 10.925], [9.528, 6.724, 12.43], [3.039, 6.208, 9.447], [1.599, 6.974, 9.32], [2.062, 2.992, 5.772], [9.553, 6.292, 6.181], [6.739, 4.906, 8.58], [4.602, 10.347, 6.216], [10.162, 10.208, 6.649], [0.714, 2.523, 7.959], [4.682, 3.587, 5.335], [3.867, 2.398, 7.678], [5.771, 9.96, 11.382], [1.238, 9.514, 11.954], [0.279, 1.008, 5.852], [9.064, 2.303, 9.586], [8.5, 8.653, 9.496], [3.622, 2.554, 6.058], [1.55, 8.636, 9.457], [5.196, 1.62, 12.357], [5.893, 8.351, 11.044], [6.201, 0.14, 6.384], [4.479, 6.776, 9.051], [1.945, 5.44, 13.403], [0.791, 0.867, 10.131], [4.22, 1.172, 8.703], [2.036, 1.446, 13.127], [7.399, 4.626, 5.447], [4.439, 8.884, 5.509], [8.222, 4.952, 7.894], [5.248, 6.187, 5.412], [5.702, 1.373, 9.454], [1.017, 6.368, 7.888], [5.783, 4.693, 5.83], [9.318, 7.638, 8.516], [5.629, 5.165, 13.282], [10.26, 5.64, 11.508], [3.443, 9.768, 13.478], [1.964, 10.314, 13.278], [3.218, 6.186, 12.681], [8.778, 4.847, 6.347], [0.95, 9.747, 14.397], [7.301, 9.563, 6.886], [8.658, 9.953, 6.108], [0.855, 4.819, 12.375], [4.424, 7.102, 14.785], [10.303, 7.266, 7.272], [7.943, 2.863, 12.022], [10.142, 0.188, 8.203], [4.367, 7.405, 7.577], [8.319, 3.389, 10.579], [7.586, 9.566, 8.489], [0.325, 8.695, 6.618], [10.347, 1.604, 8.97], [0.586, 2.57, 6.344], [9.316, 4.666, 10.669], [6.732, 8.081, 6.484], [9.641, 9.329, 10.412], [4.7, 8.066, 10.026], [9.117, 9.794, 20.537], [5.618, 7.071, 20.736], [2.119, 8.545, 22.122], [5.604, 0.928, 17.045], [3.86, 2.149, 22.546], [0.365, 0.708, 21.016], [5.611, 4.541, 20.54], [0.365, 5.957, 21.023], [6.78, 8.766, 15.018], [5.62, 8.544, 22.126], [2.043, 0.315, 16.88], [1.786, 2.693, 17.825], [7.366, 0.707, 21.023], [7.099, 3.463, 15.509], [7.364, 2.146, 22.551], [4.137, 3.311, 18.176], [0.368, 9.84, 22.489], [2.116, 7.07, 20.734], [9.477, 8.089, 15.342], [7.454, 2.043, 16.656], [2.115, 1.821, 20.73], [9.012, 5.825, 16.835], [9.112, 3.293, 22.127], [2.284, 4.517, 18.404], [3.815, 10.687, 18.827], [0.393, 5.392, 18.768], [3.642, 1.63, 17.2], [9.39, 2.901, 17.318], [2.112, 3.292, 22.123], [7.371, 9.84, 22.499], [5.589, 5.661, 16.773], [9.121, 0.399, 16.632], [3.868, 7.401, 22.546], [7.128, 3.307, 18.256], [5.088, 8.292, 17.436], [5.663, 4.625, 18.44], [8.379, 9.872, 14.915], [3.909, 6.85, 16.667], [0.364, 2.146, 22.547], [3.866, 5.957, 21.021], [9.117, 7.071, 20.735], [1.887, 9.552, 18.388], [0.381, 1.631, 16.88], [9.115, 1.824, 20.734], [8.937, 4.593, 18.34], [3.87, 5.826, 18.89], [3.87, 9.843, 22.497], [0.369, 7.398, 22.55], [0.843, 2.4, 15.174], [9.092, 9.792, 18.454], [5.623, 9.791, 20.541], [5.616, 1.82, 20.737], [7.342, 5.812, 18.934], [9.119, 8.544, 22.124], [7.365, 5.956, 21.024], [7.095, 0.944, 14.707], [7.446, 0.528, 18.938], [3.865, 0.707, 21.02], [7.356, 4.589, 22.5], [2.122, 9.792, 20.536], [10.816, 0.517, 18.859], [5.612, 3.295, 22.125], [7.561, 8.705, 17.872], [10.59, 8.493, 18.211], [5.786, 9.866, 18.362], [9.106, 4.543, 20.542], [7.37, 7.397, 22.551], [2.112, 4.542, 20.54], [10.372, 8.191, 13.495], [0.358, 4.589, 22.497], [3.861, 4.592, 22.498], [2.32, 5.484, 16.705], [2.545, 4.073, 14.054], [2.382, 8.055, 17.239], [0.471, 6.868, 16.607], [7.227, 7.104, 16.428], [6.43, 3.163, 13.467], [3.564, 0.86, 10.2], [1.174, 6.568, 14.336], [8.933, 9.508, 13.136], [5.467, 10.031, 13.699], [3.529, 2.057, 15.268]]}, "notes_on_the_results": {"known_limit": "Where our DFT code holds a lanthanide's 4f shell in the core, it uses pslibrary's PAW files with an added f projector. That projector was set by agreement with VASP, so a repeat in VASP isn't wholly independent. "}, "run_times": ["melt and quench of 2 cells with the learned potential PET-MAD, 64 runs (154 atoms): 2,453 to 8,651 s each on 4 vCPUs (AMD EPYC, Intel Xeon).", "r²SCAN relaxation in our DFT code, 128 runs (154 atoms): 119 to 1,497 s each on 16 vCPUs (AMD EPYC, Intel Xeon).", "HSE06 single point in our DFT code, 4 runs (154 atoms): 420 to 805 s each on 16 vCPUs (AMD EPYC, Intel Xeon)."]}